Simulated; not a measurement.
{"what": "the Ga 2p XPS line, atom by atom", "series": ["the Ga 2p line in this stack, by the atom's bonds and depth, with typical atoms of the commonest and the most unlike bondings"], "stack": "amorphous SiO₂ on amorphous InGaZnO₄ (model 2)", "model": "The clean cell has 245 atoms and is 11.0 × 11.0 Å in the plane. It repeats 14 Å of amorphous InGaZnO₄ and 13 Å of amorphous SiO₂, with no vacuum. The periodic stack has 14 Å of amorphous InGaZnO₄ and 13 Å of amorphous SiO₂, with two abrupt interfaces and no hydrogen. Both glasses were melted and quenched together, with walls to keep their cations from mixing, on the learned potential NEP89, and then annealed on the learned potential PET-MAD, while a restraint kept the layers from polarising along the normal. This one was chosen from 8 that r²SCAN relaxed, by their energies, gaps, built-in fields and odd coordinations. r²SCAN aged it by keeping whichever of 280 local disturbances lowered it, and relaxed its atoms and its period at a fixed area. It is one model of many possible local structures.", "method": "XPS binding energies by ΔSCF in VASP 6.6.1, with plane waves to 420 eV and PAW potentials, in the screened hybrid HSE06, the meta-GGA r²SCAN and the GGA PBEsol, each self-consistent. A binding energy is the total energy with one core electron taken from one atom, less the ground state's, with the atoms held. The valence electrons relax about the hole. The hole is spherical and has no spin, and the other core electrons are frozen, so there are no multiplets, spin–orbit splittings, satellites or widths. The structures were relaxed beforehand in our DFT code's HSE06. The runs have the one k-point (¼, ¼, ¼). The electron leaves the cell, and the hole's periodic images are removed by this study's own solution of Komsa and Pasquarello's model, with the layers' calculated optical permittivities. That leaves a lone hole at its nearest interface, with the thick layer on each side going on for ever, and with any layer of under 8.5 Å between them as it is. No layer has free carriers. The PAW files are Ga_d, In_d, O, Si_GW and Zn. VASP's warning from BRMIX comes once, as a charged cell's run starts from neutral atoms' densities, and is harmless there. Where mixing didn't settle, a run went on by direct minimisation, and any error from FEXCP is that first try's.", "known_errors": "Against measurements, this study's HSE06 values (r²SCAN's at metals) were off on average by 0.32 eV (28.4%) in 55 shifts of atoms at interfaces or defects (with the right sign in 50 of the 51 of 0.3 eV or more), 0.33 eV (12.1%) in 16 shifts between layers (with the right sign in 16 of the 16 of 0.3 eV or more) and 0.42 eV (42% of a typical shift of 1 eV) in 38 lines counted from another element's or from a metal's Fermi level. Our marks are 25% with nine right signs in ten for each of the first two groups, and 0.5 eV for the third. By those, the first misses. Without GeO₂'s values, whose miss led us to change Ge's PAW file, the first group was 0.29 eV (26.6%) off, and the first misses. 49 more measured values have no calculated one. A measured peak's assignment to a bonding is itself often inferred, and some were measured on another shell, as Ga's and Ge's 3d. Of the shifts in the first two groups, Ga's 6 were 0.39 eV (55%) off, too small. As a test of the frozen core, HSE06's shifts between gas molecules were set against all-electron ΔSCF in PySCF: Ga 2p was, on average over 2 shifts, 0.08 eV (5%) too large. In r²SCAN, a cell of twice the area moved six shifts in three clean stacks by up to 0.04 eV (4% of a shift of 1 eV), and a 4 × 4 mesh of k-points by up to 0.01. A shift between two layers includes this model's interface dipole. Its error can only be judged from the band offsets, which have the functional's own error too. In our DFT code's HSE06 its barrier for holes from amorphous InGaZnO₄ into amorphous SiO₂, as a mean over its interfaces, is 0.48 eV (30%) under one laboratory's measurement.", "conventions": "A shift is positive where the binding energy is higher, and counts from a layer's mean line in the clean stack: Ga 2p from that of the amorphous InGaZnO₄. A mean line is that of the layer's regular inner atoms, with their mean initial state and the mean screening of up to three of them. A shift's initial-state part is that of the core's Kohn–Sham level in the ground state, and its final-state part is the rest, which comes from how the hole is screened. Each binding energy is calculated as a difference from the same line in a gas. A shift uses no measured value. The valence edge of amorphous InGaZnO₄ is its bulk's, at the layer's middle in the clean stack, in each functional's own bands, and a crystal's includes spin–orbit coupling. Its distance from this cell's last filled level is our DFT code's, with r²SCAN's for PBEsol. A measurement from the Fermi level is higher by that level's height over the edge. An IAO charge is an atom's charge in our DFT code's intrinsic atomic orbitals, in HSE06, without the hole. Atoms keep their numbers in the clean stack. A depth counts from the plane that divides two layers, which an interface's own atoms can lie on either side of. Interface 1 is amorphous InGaZnO₄ under amorphous SiO₂. Interface 2 is amorphous InGaZnO₄ over amorphous SiO₂.", "mean_lines": [{"line": "Ga 2p", "layer": "amorphous InGaZnO₄", "inner_atoms": 17, "of_which_a_hole_counts_in_the_mean": 3, "shift_eV": "the zero", "Ga 2p binding energy from the valence edge of amorphous InGaZnO₄, less that of gaseous GaCl₃ from the vacuum, eV": {"HSE06": -11.16, "r²SCAN": -10.4, "PBEsol": -10.15}, "standard_deviation_of_their_initial_state_shifts_in_PBEsol_eV": 0.17, "slope_of_the_layer's_initial_state_shifts_along_z_in_PBEsol_eV_per_nm": -0.07, "part of the line that is screening by the other layers, in the continuum model, eV": 0.05}], "atoms_with_a_hole": [{"atom": "Ga1", "place": "6.4 Å into the amorphous InGaZnO₄ from interface 1", "bonds_angstrom": {"O88": 1.803, "O80": 1.834, "O214": 1.886, "O110": 1.894}, "iao_charge": 1.02, "Ga 2p shift, eV": {"HSE06": -0.03, "r²SCAN": -0.02, "PBEsol": -0.01}, "parts_of_PBEsol's_shift_eV": {"initial_state": 0.04, "final_state": -0.05}}, {"atom": "Ga15", "place": "5.7 Å into the amorphous InGaZnO₄ from interface 1", "bonds_angstrom": {"O230": 1.816, "O202": 1.891, "O89": 1.9, "O119": 1.92, "O191": 2.168}, "iao_charge": 1.09, "Ga 2p shift, eV": {"HSE06": -0.18, "r²SCAN": -0.18, "PBEsol": -0.16}, "parts_of_PBEsol's_shift_eV": {"initial_state": -0.2, "final_state": 0.04}}, {"atom": "Ga11", "place": "4.8 Å into the amorphous InGaZnO₄ from interface 1", "bonds_angstrom": {"O77": 1.832, "O191": 1.937, "O212": 1.939, "O110": 2.012, "O119": 2.06}, "iao_charge": 1.08, "Ga 2p shift, eV": {"HSE06": 0.2, "r²SCAN": 0.18, "PBEsol": 0.17}, "parts_of_PBEsol's_shift_eV": {"initial_state": 0.16, "final_state": 0.01}}, {"atom": "Ga6", "place": "2.3 Å into the amorphous InGaZnO₄ from interface 1", "bonds_angstrom": {"O126": 1.784, "O120": 1.841, "O131": 1.876, "O113": 1.876}, "iao_charge": 1.08, "Ga 2p shift, eV": {"HSE06": -0.07, "r²SCAN": -0.08, "PBEsol": -0.08}, "parts_of_PBEsol's_shift_eV": {"initial_state": -0.06, "final_state": -0.02}}, {"atom": "Ga9", "place": "1.1 Å into the amorphous InGaZnO₄ from interface 2", "bonds_angstrom": {"O81": 1.868, "O83": 1.872, "O121": 1.889, "O189": 1.922, "O103": 2.024}, "iao_charge": 1.05, "Ga 2p shift, eV": {"HSE06": 0.0, "r²SCAN": 0.0, "PBEsol": 0.01}, "parts_of_PBEsol's_shift_eV": {"initial_state": -0.17, "final_state": 0.18}}], "agreement_of_the_functionals_on_those_shifts": {"margin": 0.1, "all methods": {"on_each_atom's_sign": {"agree": 2, "disagree": 0, "too_close_to_tell": 3}, "on_each_pair's_order": {"agree": 6, "disagree": 0, "too_close_to_tell": 4}}, "r²SCAN against HSE06": {"on_each_atom's_sign": {"agree": 2, "disagree": 0, "too_close_to_tell": 3}, "on_each_pair's_order": {"agree": 6, "disagree": 0, "too_close_to_tell": 4}, "mean_difference": -0.004, "mean_absolute_difference_as_percent_of_the_mean_size": null, "mean_absolute_difference_in_changes_between_atoms_as_percent_of_their_mean_size": 8.4}, "PBEsol against HSE06": {"on_each_atom's_sign": {"agree": 2, "disagree": 0, "too_close_to_tell": 3}, "on_each_pair's_order": {"agree": 6, "disagree": 0, "too_close_to_tell": 4}, "mean_difference": 0.002, "mean_absolute_difference_as_percent_of_the_mean_size": null, "mean_absolute_difference_in_changes_between_atoms_as_percent_of_their_mean_size": 15.7}}, "PBEsol's initial-state shifts of all the Ga atoms, with no hole": [{"layer": "amorphous InGaZnO₄", "bonded_to": "four O", "atoms": 8, "mean_eV": -0.05, "range_eV": [-0.43, 0.11]}, {"layer": "amorphous InGaZnO₄", "bonded_to": "five O", "atoms": 12, "mean_eV": 0.03, "range_eV": [-0.2, 0.35]}], "median minutes for one hole on 32 CPUs, with each functional starting from the last one's orbitals": {"PBEsol": 7.1, "r²SCAN": 6.8, "HSE06": 63.0}, "run_times": ["single points of the ground state in VASP, in PBEsol, then r²SCAN, then HSE06 (245 atoms): 4,567 s on 32 vCPUs (AMD EPYC).", "single points with a core hole in VASP, in PBEsol, then r²SCAN, then HSE06, 5 runs (245 atoms): 4,076 to 5,362 s each on 32 vCPUs (AMD EPYC, Intel Xeon)."]}